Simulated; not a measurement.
{"material": "amorphous Al₇₀Hf₃₀ oxynitride with 32% N", "nominal_atomic_percent": {"Al": 28.9, "Hf": 12.38, "N": 18.79, "O": 39.93}, "how_its_cells_were_made": "The learned potential PET-MAD-S 1.6 cooled 6 melts of about 99 atoms (starting temperature 3700 to 4400 K) at 82 to 97 K/ps, with its pressure corrected to DFT's, to 45% of their starting temperature, and then to 300 K in a few ps. VASP, in r²SCAN+rVV10 without spin, then relaxed each glass's atoms and volume at 0 K. Springs kept the hot anions from pairing. So fast a quench leaves more disorder than a real glass has, and the composition may really crystallise or unmix.", "cell": "Number 6 of 6. One cell's values scatter about the glass's.", "atoms_in_the_cell": {"Al": 29, "Hf": 13, "N": 19, "O": 41}, "structure": {"method": "A learned potential's quench, last relaxed in r²SCAN+rVV10 by our DFT code.", "cubic_cell_side_angstrom": 10.545, "positions_angstrom": {"Al": [[2.58, 10.22, 0.36], [1.32, 6.7, 10.08], [5.04, 6.95, 6.43], [5.33, 1.24, 2.89], [7.67, 0.62, 0.85], [1.1, 4.49, 1.47], [6.68, 3.15, 8.12], [9.13, 4.79, 3.68], [10.27, 0.49, 9.93], [9.29, 4.66, 6.91], [1.55, 3.64, 6.78], [9.96, 2.43, 4.66], [5.67, 5.65, 3.72], [0.88, 7.26, 2.76], [3.81, 4.55, 9.47], [10.1, 9.17, 1.4], [7.48, 8.29, 0.15], [9.63, 8.41, 8.89], [8.1, 7.65, 6.42], [2.18, 2.49, 9.57], [7.37, 7.45, 3.2], [0.66, 6.67, 6.92], [1.61, 8.89, 8.04], [1.89, 9.45, 5.48], [7.03, 1.72, 5.38], [5.07, 1.85, 10.4], [6.12, 9.48, 5.05], [9.85, 1.88, 1.9], [3.73, 3.63, 1.74]], "Hf": [[2.34, 1.71, 4.32], [4.44, 3.58, 6.49], [9.63, 3.47, 9.74], [6.96, 3.6, 1.98], [9.13, 6.13, 1.07], [3.98, 0.62, 7.91], [7.01, 10.51, 8.26], [9.21, 9.9, 4.16], [6.95, 5.72, 9.02], [10.18, 0.77, 6.89], [3.87, 8.72, 3.26], [2.74, 5.41, 4.49], [4.27, 7.93, 9.51]], "N": [[0.77, 2.14, 5.96], [5.4, 4.61, 8.41], [2.87, 3.5, 5.2], [10.45, 5.62, 2.68], [7.76, 8.5, 4.77], [8.98, 1.66, 0.16], [0.59, 7.38, 8.59], [2.79, 10.26, 4.18], [8.18, 4.21, 8.29], [2.93, 3.43, 8.12], [2.48, 7.28, 3.56], [6.22, 1.63, 1.32], [5.86, 1.63, 8.75], [3.35, 1.11, 9.99], [4.69, 5.53, 5.29], [7.93, 4.61, 0.42], [7.53, 5.56, 3.35], [8.32, 7.96, 1.73], [8.78, 1.12, 5.18]], "O": [[1.67, 7.99, 6.4], [2.45, 4.53, 2.62], [0.84, 10.49, 0.77], [8.59, 1.2, 8.03], [3.68, 9.24, 1.32], [0.25, 5.3, 10.51], [0.15, 4.19, 7.87], [4.19, 1.57, 6.22], [0.63, 7.63, 0.96], [0.17, 9.97, 8.43], [0.15, 3.13, 1.07], [6.05, 7.28, 10.23], [9.35, 9.43, 10.34], [1.42, 5.37, 6.05], [8.41, 8.9, 7.66], [3.7, 2.03, 2.65], [4.78, 3.58, 0.23], [0.47, 1.77, 3.33], [2.42, 3.76, 0.28], [6.51, 3.05, 6.38], [3.06, 6.21, 10.07], [6.73, 6.81, 7.13], [9.43, 6.45, 6.51], [2.55, 9.01, 9.55], [6.33, 2.27, 3.88], [8.93, 0.16, 2.23], [5.59, 7.34, 3.09], [2.36, 10.25, 7.1], [4.02, 7.1, 7.83], [5.61, 10.16, 3.51], [0.02, 8.79, 3.1], [5.1, 9.54, 8.39], [6.93, 9.92, 10.32], [0.1, 9.81, 5.56], [0.56, 1.91, 9.15], [9.41, 4.05, 5.25], [5.16, 4.45, 2.54], [8.82, 3.09, 2.94], [6.5, 0.17, 6.24], [4.84, 8.42, 5.46], [8.55, 7.14, 9.7]]}}, "density": {"method": "The volume that VASP's r²SCAN+rVV10 gave after the learned potential's quench.", "known_error": "It was 4% from the measured density (root mean square) in 45 oxide glasses and dense films.", "g_per_cm3": 5.7}, "thermal_conductivity": {"method": "Calculated by the harmonic theory of Allen and Feldman, in r²SCAN+rVV10 without spin, by our plane-wave PAW DFT code. That relaxed the cell's atoms again at its volume, to 0.003 eV/Å, and found its force constants by perturbation theory, at 500 eV and Γ. They were interpolated to 4×4×4 wavevectors, with the long-ranged forces of the Born charges. A mode's diffusivity sums its couplings to the others by the heat flux, and we gave that sum's delta function a Gaussian's standard deviation of 1.4 meV, which is four spacings of the lower half of the modes. The modes have Bose–Einstein statistics, and the structure is frozen at every temperature. Anharmonicity, the long free paths of sound waves, any electrons' heat and a film's interfaces are left out.", "known_error": "It usually reads low, and it failed its check on films. For about 55 bulk oxide glasses at room temperature, it gave a median 0.8 of the measured value, and 0.65 to 1.1 for eight in ten. About a quarter of those were measured as diffusivities, which we multiplied by our own heat capacities. For 19 oxide and nitride films the median was 0.8 too, but that range was 0.5 to 1.6, and it predicted the changes between one laboratory's films no better than assuming none. In–Zn and In–Ga–Zn oxides read 0.45 to 0.75, and no oxide of Hf or Zr could be checked. Other temperatures are nearly unchecked, and the cold values can be much lower still, as Si₃N₄'s was at 100 K.", "at_300_k_w_per_m_k": 0.924, "along_x_y_and_z_at_300_k_w_per_m_k": [0.906, 0.961, 0.907], "by_temperature_w_per_m_k": {"100 K": 0.36, "150 K": 0.554, "200 K": 0.712, "250 K": 0.833, "300 K": 0.924, "400 K": 1.04, "500 K": 1.11, "600 K": 1.16}}, "dielectric_response": {"method": "Perturbation theory in r²SCAN+rVV10 by our DFT code, on a shifted 2×2×2 mesh, with the ions' part from the harmonic modes at Γ. One soft mode can dominate that part in a cell.", "known_error": "These weren't themselves checked against measurements. In 356 oxide cells both constants were a median 2% above those of a method in VASP, whose static constant erred by about 25% against measured oxides. That one was 1.6 to 1.8 times too high for five of nine films with much La or Zr, and only 0.4 to 0.6 of the four highest measured constants, those of Nb₂O₅, SrTa₂O₆, LaLuO₃ and a bismuth borate.", "electronic_dielectric_constant": 4.01, "static_dielectric_constant": 14.9, "mean_born_charges_e": {"Al": 2.78, "Hf": 4.63, "N": -2.65, "O": -2.2}}, "run_times": ["r²SCAN+rVV10 relaxation, perturbation theory with a field and Allen–Feldman sums in our DFT code (102 atoms): 432 s on 16 vCPUs (AMD EPYC)."]}